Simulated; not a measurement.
{"formula": "Ni3CuGe2", "space_group": "Imma", "property": "optical response and colour of a metal", "method": {"name": "r²SCAN", "program": "dft", "known_error": "In our tests on 21 metals, its reflectance near 633 nm missed the measured one by 4 percentage points in the median, but by 19 to 28 in copper, TiN and AuAl₂, and in an earlier test by 38 in VN."}, "notes": ["The spectrum is that of independent particles, without local fields or spin–orbit coupling. The free electrons' damping isn't calculated, but taken as 0.1 eV. The transitions between bands are smeared by 0.1 eV, and their lifetimes, which would smooth peaks and dips, are left out.", "A reflectance is a flat surface's at normal incidence, and the colour is that of its mirror reflection in daylight. They and ε are means over polarisations. The film is free-standing and has that mean ε, and the sunlight is AM1.5G. The sphere is far smaller than the wavelength, and a value for a range is a mean over photon energy.", "The lowest plasmon is taken as the first energy at which ε₁ rises through zero with an ε₂ under 2, or under 5 if that zero is sharp. The strongest peak of energy loss can lie far higher. Over 8 eV ε₁ often grazes zero, so the plasmon can be many eV wide, and another zero could have counted. Its energy hasn't been tested against measurement."], "values": {"unscreened_plasma_energy_of_free_electrons_eV": 4.79, "least_unscreened_plasma_energy_over_polarisations_eV": 4.46, "polarisation_of_plasmon_and_onset": "along a", "lowest_plasmon_eV": 19.09, "interband_onset_eV": null, "reflectance_percent": {"450 nm": 45, "550 nm": 51, "633 nm": 53, "650 nm": 54}, "permittivity_at_633_nm": {"ε1": -2.4, "ε2": 16}, "interband_ε2": {"0.5 eV": 76, "0.75 eV": 29, "1 eV": 19, "1.25 eV": 18, "1.5 eV": 18, "2 eV": 16, "3 eV": 9.1, "5 eV": 12}, "plasmonic_quality_−ε1/ε2_at_633_nm": 0.15, "colour_CIELAB": {"L*": 77, "a*": -1, "b*": 7, "C*": 7}, "sunlight_absorbed_by_an_opaque_piece_percent": 40, "daylight_through_a_10_nm_film_percent": 30, "width_of_hyperbolic_range_eV": 0.0, "absorption_of_a_small_sphere_in_water_um2_per_um3": {"400 to 700 nm": 20, "700 to 1350 nm": 6.8}, "mean_interband_ε2_from_800_to_2500_nm": 26}, "structure": {"cell": {"a": 3.895, "b": 6.331, "c": 11.551}, "sites": [["Ni", "4a", 0, 0, 0], ["Ni", "8h", 0, 0.0417, 0.3406], ["Cu", "4e", 0, 0.25, 0.8198], ["Ge", "4e", 0, 0.25, 0.1595], ["Ge", "4e", 0, 0.25, 0.5333]], "relaxed_in": "r²SCAN", "starting_structure": "a calculated one from the Alexandria database"}, "ground_state": {"method": "r²SCAN", "program": "dft", "energy_above_hull_meV_per_atom": 111, "magnetic_order": "none"}, "notes_on_the_results": {"notes": ["The free electrons' plasma energy is 4.79 eV (5.2 along a, 4.7 along b and 4.5 along c). The plasmon is given for light polarised along a, where the crystal conducts best. That polarisation's ε₁ first rises through zero at 2.92 eV, but with an ε₂ of 8.9 that is too damped to count as a plasmon. The lowest zero that is sharp, or has little loss, is the plasmon at 19.09 eV.", "Up to 8 eV, the mean ε₂ of the transitions between bands has a local peak of 12 at 5.1 eV. For light polarised along a, the ε₂ of the transitions between bands is already over 1 at 0.3 eV, the lowest energy that is looked at, so no onset is given. A clear window, in which it stays under 1 just above the plasmon, is looked for only where the plasmon lies under 5 eV.", "At 633 nm, depending on the polarisation, it reflects 51% along a, 55% along b and 54% along c, a contrast of 4 points.", "The absorption of a small sphere of it in water has no strong, clear peak between 0.5 and 5 eV. The sphere's plasmon needs ε₁ near −3.5 and a small ε₂.", "From 5.24 eV to 5.92 eV, ε₁ is negative for one polarisation and positive for another, and that is the widest of several such stretches. But to count as hyperbolic it has to be larger in size than ε₂ in both, and no such range is 0.05 eV wide. Within that stretch it comes nearest at 5.68 eV, where ε is 0.95 + 12i along a, −2.0 + 12i along b and 1.8 + 12i along c."]}, "run_times": {"this_property": ["r²SCAN single point with independent-particle optics (12 atoms, 480 k-points, 240-point k-mesh for the optics, 180 bands, k·p interpolation between the k-points): 3.6 min on 4 vCPUs (Intel Xeon)."]}}